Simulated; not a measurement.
{"material": "amorphous Ge₂₅Se₅₅Te₂₀", "nominal_atomic_percent": {"Ge": 25.0, "Se": 55.0, "Te": 20.0}, "how_its_cells_were_made": "A learned potential (a NEP) cooled 6 melts of about 100 atoms (starting temperature 1200 K) at 0.7 K/ps, under 0.3 GPa, and another, PET-MAD, annealed them. VASP, in r²SCAN+rVV10 without spin, then relaxed each glass's atoms and volume at 0 K. The melts were cooled under a load, which was chosen to bring six trial glasses near their measured densities. So fast a quench leaves more disorder than a real glass has, and the composition may really crystallise or unmix.", "cell": "Number 2 of 6. One cell's values scatter about the glass's.", "atoms_in_the_cell": {"Ge": 25, "Se": 55, "Te": 20}, "structure": {"method": "A learned potential's quench, last relaxed in r²SCAN+rVV10 by our DFT code.", "cubic_cell_side_angstrom": 14.847, "positions_angstrom": {"Ge": [[1.68, 8.98, 1.0], [12.68, 4.79, 2.06], [3.24, 10.02, 8.04], [10.73, 11.22, 2.18], [1.95, 1.57, 3.42], [12.47, 8.66, 7.5], [9.82, 5.42, 3.06], [8.92, 2.59, 9.53], [0.17, 9.68, 13.31], [11.01, 10.28, 5.44], [6.4, 12.27, 14.53], [0.46, 3.87, 0.76], [11.91, 3.96, 10.56], [6.99, 5.49, 0.56], [3.7, 3.42, 10.52], [5.37, 9.01, 0.7], [0.43, 4.13, 11.98], [13.23, 12.85, 4.12], [9.94, 12.85, 14.63], [13.4, 1.4, 10.8], [6.89, 3.77, 12.3], [13.42, 9.54, 10.73], [5.3, 2.74, 13.84], [8.58, 0.84, 6.98], [6.69, 9.75, 9.11]], "Se": [[13.55, 10.49, 8.58], [11.42, 2.07, 11.9], [13.26, 5.42, 11.89], [13.08, 3.21, 0.35], [10.14, 10.5, 0.01], [9.06, 6.82, 4.82], [4.51, 9.0, 9.74], [8.15, 4.05, 2.07], [13.38, 13.91, 10.32], [1.86, 4.91, 10.26], [8.08, 13.55, 13.39], [1.52, 5.05, 13.84], [12.99, 8.98, 5.22], [1.84, 10.93, 14.48], [13.22, 6.58, 8.38], [11.22, 6.6, 1.54], [7.05, 7.59, 1.66], [7.09, 2.44, 7.99], [4.78, 10.62, 2.33], [4.82, 4.51, 0.51], [1.47, 1.82, 7.99], [3.48, 7.54, 0.51], [13.08, 11.23, 2.35], [11.33, 12.65, 5.56], [9.53, 9.84, 3.65], [3.23, 14.41, 3.49], [13.28, 0.06, 2.93], [9.18, 1.3, 4.76], [9.83, 13.46, 2.08], [3.58, 2.0, 12.43], [1.97, 2.09, 1.11], [4.67, 11.15, 6.49], [8.09, 5.56, 13.29], [11.42, 3.81, 3.81], [0.31, 12.44, 5.43], [9.9, 4.79, 9.6], [13.4, 2.95, 9.0], [11.78, 13.97, 13.72], [0.65, 8.52, 11.29], [3.8, 2.54, 4.59], [1.2, 9.18, 3.33], [13.26, 11.05, 12.54], [7.91, 7.93, 10.09], [0.09, 5.38, 2.57], [0.39, 1.75, 12.22], [3.71, 2.01, 8.54], [11.61, 7.94, 10.92], [10.13, 9.35, 7.43], [8.13, 1.88, 11.64], [5.65, 4.79, 10.54], [7.72, 13.51, 6.9], [5.58, 0.91, 0.52], [10.34, 0.96, 8.55], [14.47, 8.15, 0.2], [6.02, 10.12, 13.53]], "Te": [[6.82, 9.75, 6.5], [7.41, 11.83, 10.48], [4.31, 13.8, 14.33], [13.73, 5.15, 6.28], [5.61, 14.19, 5.58], [3.31, 8.28, 4.55], [1.84, 12.08, 8.8], [7.75, 5.04, 6.14], [1.88, 12.21, 3.46], [5.13, 5.87, 6.33], [1.87, 8.07, 6.86], [6.68, 1.59, 4.2], [11.11, 13.41, 11.28], [14.43, 1.7, 4.53], [9.46, 9.12, 11.7], [6.94, 12.07, 2.22], [3.67, 5.17, 4.09], [5.55, 13.74, 9.77], [3.28, 12.88, 11.0], [1.37, 3.99, 6.42]]}}, "density": {"method": "The volume that VASP's r²SCAN+rVV10 gave after the learned potential's quench.", "known_error": "It was about 4% under the measured density in 32 chalcogenide glasses and films.", "g_per_cm3": 4.42}, "thermal_conductivity": {"method": "Calculated by the harmonic theory of Allen and Feldman, in r²SCAN+rVV10 without spin, by our plane-wave PAW DFT code. That relaxed the cell's atoms again at its volume, to 0.003 eV/Å, and found its force constants by perturbation theory, at 300 eV and Γ. They were interpolated to 4×4×4 wavevectors, with the long-ranged forces of the Born charges. A mode's diffusivity sums its couplings to the others by the heat flux, and we gave that sum's delta function a Gaussian's standard deviation of 0.36 meV, which is four spacings of the lower half of the modes. The modes have Bose–Einstein statistics, and the structure is frozen at every temperature. Anharmonicity, the long free paths of sound waves, any electrons' heat and a film's interfaces are left out.", "known_error": "It usually reads low, and it failed its check on changes. For about 35 chalcogenide glasses and films at room temperature, it gave a median of about 0.75 of the measured value, and 0.6 to 1.15 for eight in ten. Most bulk selenides read about 0.7, as did Ge₂Sb₂Te₅, the best-measured film, while one laboratory's films and two Te-rich glasses mostly read high. It followed the changes among bulk Ge–Ga–Se glasses, but among like tellurides it did worse than assuming none. Other temperatures are unchecked, and many such glasses soften or crystallise below 600 K.", "at_300_k_w_per_m_k": 0.13, "along_x_y_and_z_at_300_k_w_per_m_k": [0.147, 0.115, 0.128], "by_temperature_w_per_m_k": {"100 K": 0.117, "150 K": 0.124, "200 K": 0.127, "250 K": 0.129, "300 K": 0.13, "400 K": 0.131, "500 K": 0.131, "600 K": 0.132}}, "dielectric_response": {"method": "Perturbation theory in r²SCAN+rVV10 by our DFT code, on one shifted k-point, with the ions' part from the harmonic modes at Γ. One soft mode can dominate that part in a cell.", "known_error": "These weren't checked against measurements, and defect levels in a quenched cell's gap can inflate them. In 99 chalcogenide cells the electronic constant was a median 6% above that of a method in VASP, and the static one 9%. In this cell, the program warned that the k-points may be too few for this response.", "electronic_dielectric_constant": 7.54, "static_dielectric_constant": 10.4, "mean_born_charges_e": {"Ge": 2.38, "Se": -1.24, "Te": 0.44}}, "run_times": ["r²SCAN+rVV10 relaxation, perturbation theory with a field and Allen–Feldman sums in our DFT code (100 atoms): 2,860 s on 16 vCPUs (AMD EPYC)."]}